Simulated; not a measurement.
{"formula": "YRhGe", "space_group": "P-62m", "property": "relaxed structure and formation energy", "method": {"name": "r²SCAN", "program": "dft", "known_error": "On alloys and other crystals with few anions or none in our tests, it missed measured formation enthalpies by 0.05 eV per atom and volumes by 1.5% on average. Its competing phases and elements may have used any of our builds. Put on one zero, their energies agreed within 0.13 meV per atom in nine of ten, but about one magnetic run in fifty ended in another state."}, "notes": ["A learned potential took the relaxation's first steps, and DFT finished it. No distortion of lower symmetry was looked for, except any that an order of spins or orbitals brings, so the crystal may be unstable against one.", "The hull is built from a list of measured and predicted phases of these elements, in the same method. Most of those were relaxed by a learned potential and then loosely by DFT, which in a few left the potential's cell as it was.", "In our tests the cohesive energies of 22 transition metals missed by 0.4 eV per atom on average, and a compound carries its elements' errors in proportion.", "The states at the Fermi level are averaged over about 0.1 eV.", "A label such as Ge1 counts that element's sites, in the structure's order.", "The formation energy is relative to hcp Y (ferromagnetic in r²SCAN, unlike the real metal; the moments lower that metal by about 40 meV per Y atom), fcc Rh and diamond Ge."], "values": {"formation_energy_eV_per_atom": -1.022, "energy_above_hull_meV_per_atom": 30, "cohesive_energy_eV_per_atom": 5.5, "band_gap_eV": 0.0, "states_at_fermi_level_per_eV_per_atom": 0.3, "unenhanced_sommerfeld_coefficient_mJ_per_K2_per_mol_of_atoms": 0.72, "density_g_per_cm3": 7.91, "volume_Å3_per_atom": 18.51, "magnetic_order": "none", "dimensions_of_bonding": 3, "is_polar": false, "nearest_neighbours_Å": {"Rh–Ge": 2.58, "Y–Ge": 2.89}, "neighbours": {"Y": "5 Ge at 2.89 Å, 6 Rh (2 at 3.13 and 4 at 3.21 Å) and 4 Y at 3.61 Å", "Rh": "4 Ge (2 at 2.58 and 2 at 2.72 Å), 2 Rh at 2.83 Å and 6 Y (2 at 3.13 and 4 at 3.21 Å)", "Ge1": "6 Rh at 2.58 Å and 3 Y at 2.89 Å", "Ge2": "3 Rh at 2.72 Å and 6 Y at 2.89 Å"}, "shortest_distances_of_other_pairs_Å": {"Ge–Ge": 3.99}, "lowest_mixture_of_other_formulas": [{"formula": "Y3Rh2Ge3", "space_group": "Cmcm", "share_of_atoms": 0.381, "formation_energy_eV_per_atom": -1.033, "structure_is_by_analogy": true}, {"formula": "Y4Rh4Ge3", "space_group": "C2/c", "share_of_atoms": 0.349, "formation_energy_eV_per_atom": -1.022, "structure_is_by_analogy": true}, {"formula": "Y4Rh7Ge6", "space_group": "Im-3m", "share_of_atoms": 0.27, "formation_energy_eV_per_atom": -1.001, "structure_is_by_analogy": true}], "energy_above_that_mixture_meV_per_atom": -1}, "structure": {"cell": {"a": 6.939, "c": 3.995}, "sites": [["Y", "3f", 0.4166, 0, 0], ["Rh", "3g", 0.7647, 0, 0.5], ["Ge", "1a", 0, 0, 0], ["Ge", "2d", "1/3", "2/3", 0.5]], "relaxed_in": "r²SCAN", "before_relaxation": {"source": "a calculated one from the Open Quantum Materials Database", "space_group": "P-62m", "cell": {"a": 6.977, "c": 4.021}, "sites": [["Y", "3f", 0.419, 0, 0], ["Rh", "3g", 0.7631, 0, 0.5], ["Ge", "1a", 0, 0, 0], ["Ge", "2d", "1/3", "2/3", 0.5]]}}, "notes_on_the_results": {"notes": ["The crystal lies 30 meV per atom above another structure of this formula, one from the Materials Project in space group Pnma. That structure has a formation energy of −1.051 eV per atom and 18.7 Å³ per atom, and is listed with 12 atoms in its primitive cell. On its own mesh of k-points, that structure's gap is zero in r²SCAN. The Materials Project or the COD lists a sample in that space group.", "No lower state came from starting with parallel spins."]}, "run_times": {"relaxation_and_ground_state": ["r²SCAN single point, 5 runs (9 atoms): from 11 s (225 k-points, light settings) to 27 s (637 k-points) on 4 vCPUs (Intel Xeon), summing to 99 s.", "r²SCAN relaxation (9 atoms, 243 k-points, 4 steps): 25 s on 4 vCPUs (Intel Xeon).", "r²SCAN relaxation (9 atoms, 637 k-points, 4 steps): 22 s on 16 vCPUs (Intel Xeon).", "r²SCAN single point with band energies (9 atoms, 360 k-points, bands at 144 k-points): 21 s on 16 vCPUs (Intel Xeon).", "Together these used 20 vCPU-minutes."]}}